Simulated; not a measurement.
{"formula": "PuWN3", "space_group": "Ama2", "property": "magnetic ground state among collinear orders", "method": {"name": "r²SCAN", "program": "dft", "known_error": "On compounds of Ce, Yb and the actinides in our tests, it told rightly whether a magnet has a net moment or is an antiferromagnet in 29 of 41, and gave moments to 30 of 43 that have no magnetic order."}, "notes": ["The moments are spins alone, and a site's is that within a sphere whose radius is about 0.4 of its atom's shortest bond.", "A label such as N2 counts that element's sites, in the structure's order.", "The values with spin–orbit coupling rest on a further run, with no atom moved and the spins started along c. All the others leave it out. A small change in an actinide's spin doesn't show that the coupling matters little.", "A partly filled 5f shell has several states in r²SCAN, and a calculation can end in one that is up to 0.1 eV per atom above the lowest, with another gap and another ranking of the magnetic orders. In our tests, r²SCAN's volumes for metals with moments on plutonium ran from 6% too small to 10% too large.", "The moments on plutonium are the spins alone, without the orbital moment, which opposes the spin and is usually as large or larger. The real moments on plutonium, and their order, may be quite different, and in many such metals they vanish. With five 5f electrons plutonium's real moment is about 1 μB at most, and with six it is zero, so a larger spin here doesn't mean a larger real moment.", "DFT can miss strong correlation in the 5f bands of plutonium, so the real states at the Fermi level may be quite different.", "r²SCAN can give a metal moments that are too large, or that the real one lacks, and can choose the wrong order."], "caution": "Some of these results are doubtful; see the notes after them.", "values": {"magnetic_order": "antiferromagnetic", "kind_of_order_is_decided_in_this_method": true, "net_moment_μB_per_formula_unit": 0.0, "site_moments_μB": {"Pu": [4.25, -4.25], "W": [0.05, -0.05], "N2": [0.07, -0.07], "N3": [0.06, -0.06]}, "with_spin_orbit": {"sizes_of_spin_moments_μB": {"Pu": 4.07}}, "without_it_on_the_same_k_points": {"sizes_of_spin_moments_μB": {"Pu": 4.25}}, "list_of_orders": [{"order": "the ground state's order (spins opposed in none of the Pu–Pu pairs at 3.86 Å, none at 4.00 Å, all at 5.37 Å and none at 5.52 Å)", "energy_meV_per_magnetic_atom": -7.8}, {"order": "parallel spins", "energy_meV_per_magnetic_atom": 0}, {"order": "spins opposed in none of the Pu–Pu pairs at 3.86 Å, half at 4.00 Å, all at 5.37 Å and all at 5.52 Å", "energy_meV_per_magnetic_atom": 7.8}, {"order": "spins opposed in all of the Pu–Pu pairs at 3.86 Å, half at 4.00 Å, half at 5.37 Å and none at 5.52 Å", "energy_meV_per_magnetic_atom": 8.6}]}, "structure": {"cell": {"a": 3.857, "b": 14.312, "c": 5.516}, "sites": [["Pu", "4b", 0.25, 0.1744, 0], ["W", "4b", 0.25, 0.4134, 0.0528], ["N", "4b", 0.25, 0.0583, 0.6303], ["N", "4b", 0.25, 0.3062, 0.2463], ["N", "4b", 0.25, 0.3685, 0.7474]], "relaxed_in": "r²SCAN", "starting_structure": "a calculated one from the Alexandria database"}, "ground_state": {"method": "r²SCAN", "program": "dft", "energy_above_hull_meV_per_atom": 0}, "notes_on_the_results": {"notes": ["By their coarse meshes of k-points, the list's energies can be several meV off.", "Spins are parallel out to 4.00 Å, and opposed in all of the Pu–Pu pairs at 5.35 Å and in none at 5.52 Å. The spins form (010) layers 2.2 to 5.0 Å apart, two up and two down.", "This is the lowest state found from nine collinear starts. The list's distances and energies, per Pu, are from rougher runs with fewer k-points, on the structure relaxed from parallel spins. With the two compared states relaxed and with the full k-points, this state lies 7.4 meV per Pu below parallel spins. The list leaves out further states, from +9.3 up.", "The ground state's bands, in r²SCAN, touch or overlap only slightly, and that functional can close a real gap.", "Spin–orbit coupling takes the ground state's density of states at the Fermi level from 0.09 to 0.22 per eV per atom."]}}